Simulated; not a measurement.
{"formula": "Al2CrF9", "space_group": "P-3m1", "property": "band gap", "method": {"name": "HSE06, without phonons or spin–orbit coupling", "program": "dft", "known_error": "In our tests on 44 magnetic insulators of 3d metals, HSE06 missed the measured gap, mostly an edge of absorption, by 0.7 eV on average, and was usually too wide."}, "notes": ["Whether the gap is direct is judged in the zone of the magnetic cell, which is twice as large as the crystal's primitive cell and folds its bands.", "Excitations within a partly filled d shell can absorb light far below this gap.", "The remaining notes are on the crystal's structure and ground state.", "r²SCAN+U can choose the wrong magnetic order, or give one to a crystal that really has none."], "values": {"band_gap_eV": 5.77, "gap_type": "direct", "least_direct_gap_eV": 5.77, "sizes_of_the_largest_moments_within_atomic_spheres_μB": {"Cr": 2.42}}, "structure": {"cell": {"a": 5.18, "c": 6.367}, "sites": [["Al", "2d", "1/3", "2/3", 0.3407], ["Cr", "1a", 0, 0, 0], ["F", "3f", 0.5, 0, 0.5], ["F", "6i", 0.1711, 0.8289, 0.1753]], "relaxed_in": "r²SCAN+U (U = 1 eV on Cr)", "starting_structure": "a calculated one, made by putting other elements into a structure from the Materials Project or the Crystallography Open Database and relaxing it with the learned potential PET-OMat"}, "ground_state": {"method": "r²SCAN+U", "program": "dft", "energy_above_hull_meV_per_atom": 25, "band_gap_eV": 3.97, "magnetic_order": "antiferromagnetic"}, "run_times": {"this_property": ["HSE06 single point with band energies (24 atoms, 18 k-points, bands at 6 k-points, spin-polarised): 33 s on 16 vCPUs (Intel Xeon 6975P-C)."]}}